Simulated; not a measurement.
{"formula": "NaPd6InO8", "space_group": "Pm-3", "property": "electric field gradients and quadrupole couplings", "method": {"name": "r²SCAN", "program": "dft", "known_error": "In our tests on 74 crystals, 83 quadrupole couplings of various elements lay typically 10% from the measured ones, and within 25% four times in five, though small ones can be far off."}, "notes": ["The gradients are for atoms at rest. Vzz is the tensor's principal value of largest size. A coupling is the size of eQVzz/h, for the isotope's tabulated quadrupole moment Q (Stone, IAEA, INDC(NDS)-0833, 2021).", "Spin–orbit coupling is left out, which can move the gradients at and beside In. In our tests it moved some heavy elements' by next to nothing, and Bi's in Bi₂Se₃ by over half."], "caution": "The crystal's structure or ground state is in some doubt; see the notes after the results.", "values": {"sites": {"Na": {"Vzz_1e21_V_per_m2": 0.0}, "Pd": {"Vzz_1e21_V_per_m2": null}, "In": {"Vzz_1e21_V_per_m2": 0.0}, "O": {"Vzz_1e21_V_per_m2": -8.43, "asymmetry": 0.0, "Vzz_axis": "along ⟨111⟩", "isotope": "17O", "quadrupole_coupling_size_MHz": 5.22, "highest_NQR_line_MHz": 1.57}}}, "structure": {"cell": {"a": 5.739}, "sites": [["Na", "1a", 0, 0, 0], ["Pd", "6f", 0.249, 0, 0.5], ["In", "1b", 0.5, 0.5, 0.5], ["O", "8i", 0.2635, 0.2635, 0.2635]], "relaxed_in": "r²SCAN", "starting_structure": "a calculated one, made by putting other elements into a structure from the Materials Project or the Crystallography Open Database and relaxing it with the learned potential PET-OMat"}, "ground_state": {"method": "r²SCAN", "program": "dft", "energy_above_hull_meV_per_atom": 17, "magnetic_order": "none"}, "notes_on_the_results": {"notes": ["In 10²¹ V/m², Vzz comes out as −10.3 (asymmetry 0.02) at Pd. That isn't given as a value, since it's what is left of large parts that cancel, on which our codes have disagreed.", "Among the atoms of O, Vzz lies along 4 different directions.", "By Löwdin's projections, O's p orbital along the axis of Vzz holds 1.78 electrons, and the two across it 1.58 each on average. These counts move charge from anions to cations, so they compare only between sites with like neighbours, and to about 0.03 electron. In our tests an imbalance of under 0.2 electron followed the gradient poorly.", "The remaining notes are on the crystal's structure and ground state.", "The ground state's bands, in r²SCAN, touch or overlap only slightly, and that functional can close a real gap."]}, "run_times": {"this_property": ["r²SCAN single point with electric field gradients (16 atoms, 1,024 k-points): 11 s on 16 vCPUs (Intel Xeon).", "r²SCAN single point with electric field gradients (16 atoms, 432 k-points): 8 s on 4 vCPUs (AMD EPYC).", "r²SCAN single point (16 atoms, 432 k-points): 56 s on 4 vCPUs (Intel Xeon).", "Together these used 7.2 vCPU-minutes."]}}